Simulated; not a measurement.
{"formula": "Sm2Mn3Sb4S12", "space_group": "P-1", "property": "relaxed structure and ground state", "method": {"name": "LDA", "program": "our DFT code", "in_general": "The crystal is relaxed with density functional theory in our DFT code, a plane-wave PAW code, using LDA, the local density approximation, with spin. DFT starts from a learned potential's guess (PET-MAD or PET-OMat) where that lies near the starting structure, and from the starting structure too where the guess goes far. A few collinear magnetic orders are tried wherever a moment survives, and the relaxation keeps the starting symmetry unless such an order lowers it. All this is at 0 K, for perfectly ordered crystals, without zero-point energy, spin–orbit coupling, a Hubbard U or long-range dispersion forces.", "caveats": ["Sm's empty 4f level may really lie below the conduction band, and narrow the gap.", "Holding 4f in the core can leave false steps in formation energy against La and Lu, which keep it in the valence. We haven't measured them in LDA. A frozen 4f shell overstates the lanthanides' contraction. In our r²SCAN tests against measured cells, insulators' volumes were typically 2% too large with Pr or Nd and 1 to 2% too small with Dy to Tm, against 0.5% too large with Y, La or Lu.", "Its PAW files were made for PBE, and in tests two programs' LDA formation energies typically differed by 0.01 eV per atom, and by 0.02 in oxides.", "Our PAW files hold the 4f electrons of Sm in the core, as those of a trivalent ion, so its 4f moments and levels are left out unless a method treats that shell by name."]}, "notes": ["Sm is calculated as trivalent, with its 4f electrons held in the core, so their moment and levels are left out. Its PAW file is pslibrary's, regenerated by Quantum ESPRESSO 7.5's atomic code with an added f projector that was set by agreement with VASP.", "Holding 4f in the core can leave false steps in formation energy against La and Lu, which keep it in the valence. We haven't measured them in LDA. A frozen 4f shell overstates the lanthanides' contraction. In our r²SCAN tests against measured cells, insulators' volumes were typically 2% too large with Pr or Nd and 1 to 2% too small with Dy to Tm, against 0.5% too large with Y, La or Lu. Sm's empty 4f level may really lie below the conduction band, and narrow the gap."], "values": {"volume_Å3_per_atom": 19.93, "density_g_per_cm3": 5.31, "formation_energy_eV_per_atom": -0.763, "band_gap_eV": 0.27, "least_direct_gap_eV": 0.56, "magnetic_order_without_4f_moments": "antiferromagnetic", "net_spin_moment_without_4f_moments_μB_per_formula_unit": 0.0, "largest_atomic_spin_moment_without_4f_moments_μB": 3.73}, "structure": {"cell": {"a": 3.789, "b": 9.81, "c": 11.623, "alpha": 92.88, "beta": 98.66, "gamma": 100.52}, "sites": [["Sm", "2i", 0.1112, 0.338, 0.8609], ["Mn", "1a", 0, 0, 0], ["Mn", "2i", 0.2599, 0.9946, 0.3881], ["Sb", "2i", 0.2785, 0.736, 0.8109], ["Sb", "2i", 0.4728, 0.338, 0.541], ["S", "2i", 0.079, 0.4762, 0.6496], ["S", "2i", 0.1364, 0.0744, 0.1999], ["S", "2i", 0.1725, 0.8648, 0.5492], ["S", "2i", 0.2671, 0.4416, 0.103], ["S", "2i", 0.4179, 0.8254, 0.0233], ["S", "2i", 0.4773, 0.1927, 0.7078]], "relaxed_in": "LDA", "starting_structure": "a measured one from the Crystallography Open Database", "before_relaxation": {"space_group": "C2/m", "cell": {"a": 19.878, "b": 3.903, "c": 14.875, "beta": 126.63}, "sites": [["Sm", "4i", 0.24, 0, 0.1333], ["Mn", "2a", 0, 0, 0], ["Mn", "4i", 0.1987, 0, 0.3779], ["Sb", "4i", 0.1056, 0, 0.551], ["Sb", "4i", 0.4627, 0, 0.1893], ["S", "4i", 0.0561, 0, 0.1966], ["S", "4i", 0.1702, 0, 0.8946], ["S", "4i", 0.2549, 0, 0.7081], ["S", "4i", 0.348, 0, 0.5503], ["S", "4i", 0.3959, 0, 0.9754], ["S", "4i", 0.4107, 0, 0.346]]}}, "measured": ["The calculation began from the structure of COD 4316011 (Zhao et al., Inorganic Chemistry, 2010, doi:10.1021/ic9025206)."], "notes_on_the_results": {"notes": ["Relaxed Sm₂Mn₃Sb₄S₁₂: space group P-1, 21 atoms in the primitive cell, 19.93 Å³ per atom, 5.31 g/cm³", "The crystal began in space group C2/m with 21 atoms in the primitive cell, and lost some of that symmetry.", "Neighbours: Sm has 8 S at 2.85 to 2.89 Å. Mn1 has 6 S (2 at 2.35, 2 at 2.53 and 2 at 2.59 Å) [MnS₆ octahedron, uneven bonds, angles 85 to 95°]. Mn2 has 6 S (5 at 2.32 to 2.53 and 1 at 3.07 Å) and 1 Mn at 2.93 Å [MnS₆ octahedron, uneven bonds, angles 78 to 104°]. Sb1 has 6 S at 2.52 to 3.00 Å [1 more S at 3.35 Å]. Sb2 has 5 S at 2.46 to 2.88 Å [1 more S at 3.39 Å]. S1 has 3 Sb (1 at 2.55, 1 at 2.61 and 1 at 3.00 Å) and 1 Sm at 2.86 Å. S2 has 2 Mn at 2.35 and 2.37 Å (143° apart) and 2 Sb at 2.64 Å. S3 has 3 Mn (1 at 2.32, 1 at 2.35 and 1 at 2.49 Å) and 2 Sb at 2.84 and 2.88 Å. S4 has 2 Sb at 2.78 and 2.79 Å and 3 Sm (2 at 2.85 and 1 at 2.88 Å). S5 has 1 Sb at 2.52 Å, 2 Mn at 2.53 and 2.59 Å and 2 Sm at 2.85 and 2.87 Å. S6 has 1 Sb at 2.46 Å, 2 Mn at 2.53 and 3.07 Å and 2 Sm at 2.86 and 2.89 Å. The shortest Sb–Sb distance is 3.34 Å, Mn–Sb 3.62 Å, Sm–Mn 3.74 Å, Sm–Sm 3.79 Å and Sm–Sb 3.93 Å.", "Formation energy: −0.763 eV per atom, from rhombohedral Sm (space group R-3m), α-Mn (space group I-43m), rhombohedral Sb (space group R-3m) and orthorhombic S₈ (space group Fddd).", "Magnetism: antiferromagnetic, with no net moment. Spins are opposed in all of the Mn2–Mn2 pairs at 2.93 Å and in none at 3.50 Å. The spins form alternating (102) layers, 2.9 Å apart. The pairs that S bridges at over 140° are Mn–S–Mn at 4.47 Å (143°), all opposed. The moments within atomic spheres, whose radii are about 0.4 of each atom's shortest bond and so grow with it, are Mn1 ±3.73, Mn2 ±3.55 μB. Sm's 4f moment is left out, since its 4f electrons are held in the core.", "This is the lowest state found from 19 collinear starts. On one structure from earlier in the search, far from the final one, rougher runs with fewer k-points give the states these energies in meV per Mn, by the share of pairs that are opposed: this order (half of Mn2–Mn2 at 3.19 Å, all of Mn1–Mn2 at 4.46 Å and half of Mn1–Mn1 at 9.83 Å), −170; half of Mn2–Mn2 at 3.19 Å, none of Mn1–Mn2 at 4.46 Å and half of Mn1–Mn1 at 9.83 Å, −127; all of Mn2–Mn2 at 3.19 Å, half of Mn1–Mn2 at 4.46 Å and none of Mn1–Mn1 at 9.83 Å, −117; parallel, 0. With each relaxed and with the full k-points, this state lies 128 meV per Mn below parallel spins. The list leaves out further states, from −56 up. In the list, the states at −127, −117 and 0 are metals.", "Band gap (LDA): 0.27 eV, indirect. The least direct gap is 0.56 eV. That is in the zone of the magnetic cell, which is twice as large as the crystal's primitive cell and folds its bands."]}, "run_times": {"this_calculation": ["The learned potential PET-OMat, first guess at the structure, which DFT may not use (21 atoms): 16 s on 4 vCPUs (AMD EPYC).", "Our DFT code, LDA single point (21 atoms, 24 k-points, spin-polarised): 32 s on 4 vCPUs (AMD EPYC).", "Our DFT code, LDA single point, 24 runs (spin-polarised): from 12 s (21 atoms, 80 k-points, light settings) to 3.2 min (21 atoms, 240 k-points) on 16 vCPUs, summing to 18 min.", "Our DFT code, LDA relaxation, 2 runs (spin-polarised): 3.7 min (42 atoms, 24 k-points, 15 steps) and 5.8 min (21 atoms, 96 k-points, 10 steps) on 16 vCPUs (AMD EPYC).", "Our DFT code, LDA single point with band energies, 3 runs (42 atoms, 60 k-points, spin-polarised): from 2.3 min (bands at 37 k-points) to 5.8 min (bands at 113 k-points) on 16 vCPUs (AMD EPYC), summing to 10 min.", "Together these used 10 vCPU-hours."]}}